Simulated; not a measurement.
{"formula": "RaPb3F8", "space_group": "I4/mmm", "property": "relaxed structure and formation energy", "method": {"name": "r²SCAN", "program": "dft", "known_error": "On oxides and halides in our tests, it missed measured formation enthalpies by 0.07 eV per atom and volumes by 1% on average."}, "notes": ["A learned potential took the relaxation's first steps, and DFT finished it. No distortion of lower symmetry was looked for, except any that an order of spins or orbitals brings, so the crystal may be unstable against one.", "The values with spin–orbit coupling rest on a further run, with no atom moved. All the others leave it out. In our tests on four compounds of Pb, formation energies lay 0.12 eV per atom below measured enthalpies on average without the coupling, and 0.03 below with it.", "The hull is built from a list of measured and predicted phases of these elements, in the same method. Most of those were relaxed by a learned potential and then loosely by DFT, which in a few left the potential's cell as it was.", "Without spin–orbit coupling, which lowers free atoms of Tl, Pb, Bi and Po, the cohesive energy is too high.", "A label such as Pb1 counts that element's sites, in the structure's order.", "The formation energy is relative to bcc Ra, fcc Pb and F₂ molecules.", "Our list of phases has no other structure of this formula, so none was compared.", "Nearly all the compounds of Ra from which the hull is built are copies of like elements' compounds, so a missing competing phase is likelier than usual.", "Radium has no stable isotope, so this crystal is radioactive.", "Without spin–orbit coupling, the gap in r²SCAN of a halide of Tl or Pb is typically about 10% too narrow.", "With spin–orbit coupling a gap in r²SCAN is usually too narrow, so it needn't be nearer the real one than the gap without."], "values": {"formation_energy_eV_per_atom": -2.924, "energy_above_hull_meV_per_atom": 12, "cohesive_energy_eV_per_atom": 4.34, "band_gap_eV": 4.83, "gap_is_direct": false, "least_direct_gap_eV": 4.99, "density_g_per_cm3": 7.55, "volume_Å3_per_atom": 18.32, "magnetic_order": "none", "formation_energy_with_spin_orbit_eV_per_atom": -2.826, "band_gap_with_spin_orbit_eV": 4.45, "least_direct_gap_with_spin_orbit_eV": 4.61, "dimensions_of_bonding": 3, "is_polar": false, "nearest_neighbours_Å": {"Pb–F": 2.58, "Ra–F": 2.72}, "neighbours": {"Ra": "8 F at 2.72 Å [RaF₈ cube]", "Pb1": "8 F at 2.58 Å [PbF₈ cube]", "Pb2": "8 F at 2.58 Å [PbF₈ cube]", "F": "3 Pb at 2.58 Å and 1 Ra at 2.72 Å"}, "lowest_mixture_of_other_formulas": [{"formula": "PbF2", "space_group": "Fm-3m", "share_of_atoms": 0.75, "formation_energy_eV_per_atom": -2.557, "structure_is_from": "the Materials Project"}, {"formula": "RaF2", "space_group": "Fm-3m", "share_of_atoms": 0.25, "formation_energy_eV_per_atom": -4.072}], "energy_above_that_mixture_meV_per_atom": 12}, "structure": {"cell": {"a": 6.042, "c": 12.045}, "sites": [["Ra", "2a", 0, 0, 0], ["Pb", "2b", 0, 0, 0.5], ["Pb", "4d", 0, 0.5, 0.25], ["F", "16m", 0.2398, 0.2398, 0.3704]], "relaxed_in": "r²SCAN", "before_relaxation": {"source": "a guess, made by putting other elements into another crystal's structure, with its cell estimated from like compounds, by learned potentials and a fit to DFT's volumes", "space_group": "I4/mmm", "cell": {"a": 6.033, "c": 12.07}, "sites": [["Ra", "2a", 0, 0, 0], ["Pb", "2b", 0, 0, 0.5], ["Pb", "4d", 0, 0.5, 0.25], ["F", "16m", 0.2411, 0.2411, 0.3702]]}}, "notes_on_the_results": {"notes": ["Through its 8 F, Ra shares edges with 12 Pb. Through its 8 F, each Pb shares edges with 4 Ra and 8 Pb.", "The relaxed crystal is itself among the listed phases, one built by analogy with a form of BaPb₃F₈.", "No moments survive from a start with parallel spins.", "The band gap is indirect, from Γ to the zone-boundary point k = (0, 0, 1). The least direct gap lies at the zone-boundary point k = (0, 0, 1). Here k is in the reciprocal axes of the conventional cell."]}, "run_times": {"relaxation_and_ground_state": ["The learned potential PET-MAD, first guess at the structure, which DFT may not use (12 atoms): 9 s on 4 vCPUs (AMD EPYC).", "r²SCAN single point, 2 runs (12 atoms): 11 s (32 k-points) and 28 s (75 k-points, spin-polarised) on 4 vCPUs (Intel Xeon).", "r²SCAN relaxation (12 atoms, 75 k-points, 5 steps): 22 s on 4 vCPUs (AMD EPYC).", "r²SCAN relaxation (12 atoms, 200 k-points, 2 steps): 7 s on 16 vCPUs (Intel Xeon).", "r²SCAN single point with band energies, 2 runs (12 atoms, 75 k-points): 13 s (bands at 43 k-points) and 28 s (bands at 49 k-points) on 4 vCPUs.", "r²SCAN+SOC single point with band energies, 2 runs (12 atoms, 32 k-points): 22 s (bands at 9 k-points) and 2.0 min (with a search for the band edges over many further k-points) on 16 vCPUs (Intel Xeon).", "Together these used 47 vCPU-minutes."]}}